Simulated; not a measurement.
{"material": "amorphous Hf₀.₆Sc₀.₄O₁.₅₄N₀.₁₇ on GaN", "family": "amorphous insulators on GaN and silicon carbide", "design": {"channel": "GaN", "host": "Hf", "guest": "Sc", "share": 0.4, "nitrogen": 0.1}, "what": "one periodic stack of amorphous Hf₀.₆Sc₀.₄O₁.₅₄N₀.₁₇ and GaN(0001), with two interfaces", "formula": "Ga120Hf24Sc16H18N128O69", "method": "Quenched from the melt with the learned potential PET-MAD, and partly relaxed in r²SCAN with the channel's inner planes held. The barriers use this stack's line-up, HSE06 edges for the channel, and dielectric-dependent PBE0 edges for the vibrating glass. The channel is two mirrored halves, whose backs are capped with hydrogen and face each other across a gap.", "check_against_measurements": {"summary": "Barriers for holes were compared with 18 photoemission values from three groups, mostly of simple oxides on GaN. A change of insulator within one group's values was 0.63 eV off, against 1.03 eV for predicting no change, but among the metal oxides alone it was hardly better than predicting no change. Barriers for electrons failed the same check (1.6 eV off, no better than no change), and oxynitrides, the interface's own dipole and the other properties are unchecked.", "properties": {"barrier for holes": {"bar": "missed, with an error in a change of 0.63 eV, where 0.5 was allowed and predicting no change gives 1.03", "least_change_taken_as_resolved": "0.65 eV"}}, "failed": {"barrier for electrons": "an error in a change of 1.63 eV, against a bar of 0.50 and 1.60 for predicting no change"}}, "known_limit": "Against 12 measured cases on GaN and SiC, ten of this method's conduction edges were within about 0.8 eV, as often high as low. MgO's was about 3 eV too low, and that of an oxide of Al and Ti 1.5 eV too high. So a change in the barrier for electrons between insulators was no better than predicting none.", "caveats": ["By our own rule, a cell is partly crystallised if its cations' strongest Bragg peak is over half a perfect crystal's. Glassy ones have 0.15 to 0.4 of it, and some lie between.", "The hybrid's gaps of these glasses can miss those of real films by about 2 eV either way. Silica's is 9.9 eV against a measured 8.9 (Afanas'ev and Stesmans, 2000), and MgO's barriers on GaN are 2.3 eV for holes and 0.1 for electrons, against a measured 1.2 and 2.8 (Supardan and colleagues, 2019)."], "against_photoemission": "This very pair wasn't compared. In the check's HfO₂ on GaN, the barrier for holes is 0.31 eV above the median of 2 series of measurements (whose values span 1.3 eV). Nitrogen moves the valence edge, and this design may miss by another amount.", "quench_ps": 14.1, "partly_crystallised": false, "strongest_bragg_peak_of_the_cations": 0.309, "barriers_ev": {"electrons": 1.661, "holes": 0.266}, "r2scan_gap_at_one_k_point_ev": 1.599, "largest_force_left_ev_angstrom": 0.058, "structure_from_learned_potential": {"lattice_angstrom": [[9.567, 5.524, 0.0], [-9.567, 5.524, 0.0], [0.0, 0.0, 44.455]], "sites_fractional": [["Ga", 0.998, 0.4962, 0.6327], ["Ga", 0.1693, 0.8342, 0.6315], ["Ga", 0.9923, 0.9926, 0.6288], ["Ga", 0.1667, 0.3341, 0.6294], ["Ga", 0.3291, 0.6628, 0.6295], ["Ga", 0.3356, 0.1672, 0.6295], ["Ga", 0.5025, 0.5023, 0.6323], ["Ga", 0.6656, 0.829, 0.6289], ["Ga", 0.5008, 0.9959, 0.6311], ["Ga", 0.6601, 0.3293, 0.6344], ["Ga", 0.8339, 0.6633, 0.6322], ["Ga", 0.831, 0.1629, 0.6295], ["N", 0.1617, 0.6639, 0.617], ["N", 0.3351, 0.0001, 0.6166], ["N", 0.1643, 0.1636, 0.6174], ["N", 0.334, 0.4982, 0.6163], ["N", 0.4976, 0.8287, 0.6161], ["N", 0.5001, 0.3337, 0.6167], ["N", 0.6705, 0.6655, 0.616], ["N", 0.8298, 0.9972, 0.615], ["N", 0.6643, 0.166, 0.6172], ["N", 0.8303, 0.4944, 0.6187], ["N", 1.0, 0.8295, 0.6168], ["N", 0.9989, 0.3316, 0.6165], ["Ga", 0.1654, 0.6661, 0.5729], ["Ga", 0.3337, 0.9998, 0.5727], ["Ga", 0.1666, 0.1663, 0.5726], ["Ga", 0.3343, 0.5, 0.5725], ["Ga", 0.4998, 0.833, 0.5723], ["Ga", 0.501, 0.334, 0.573], ["Ga", 0.6674, 0.6662, 0.5726], ["Ga", 0.8326, 0.9997, 0.5717], ["Ga", 0.6659, 0.1672, 0.5732], ["Ga", 0.8326, 0.4989, 0.5738], ["Ga", 0.9998, 0.8319, 0.5728], ["Ga", 0.9998, 0.3336, 0.5725], ["N", 0.0, 0.5, 0.5583], ["N", 0.1667, 0.8333, 0.5583], ["N", 0.0, 0.0, 0.5583], ["N", 0.1667, 0.3333, 0.5583], ["N", 0.3333, 0.6667, 0.5583], ["N", 0.3333, 0.1667, 0.5583], ["N", 0.5, 0.5, 0.5583], ["N", 0.6667, 0.8333, 0.5583], ["N", 0.5, 0.0, 0.5583], ["N", 0.6667, 0.3333, 0.5583], ["N", 0.8333, 0.6667, 0.5583], ["N", 0.8333, 0.1667, 0.5583], ["Ga", 0.0, 0.5, 0.5143], ["Ga", 0.1667, 0.8333, 0.5143], ["Ga", 0.0, 0.0, 0.5143], ["Ga", 0.1667, 0.3333, 0.5143], ["Ga", 0.3333, 0.6667, 0.5143], ["Ga", 0.3333, 0.1667, 0.5143], ["Ga", 0.5, 0.5, 0.5143], ["Ga", 0.6667, 0.8333, 0.5143], ["Ga", 0.5, 0.0, 0.5143], ["Ga", 0.6667, 0.3333, 0.5143], ["Ga", 0.8333, 0.6667, 0.5143], ["Ga", 0.8333, 0.1667, 0.5143], ["N", 0.1667, 0.6667, 0.4999], ["N", 0.3333, 1.0, 0.4999], ["N", 0.1667, 0.1667, 0.4999], ["N", 0.3333, 0.5, 0.4999], ["N", 0.5, 0.8333, 0.4999], ["N", 0.5, 0.3333, 0.4999], ["N", 0.6667, 0.6667, 0.4999], ["N", 0.8333, 1.0, 0.4999], ["N", 0.6667, 0.1667, 0.4999], ["N", 0.8333, 0.5, 0.4999], ["N", 0.0, 0.8333, 0.4999], ["N", 1.0, 0.3333, 0.4999], ["Ga", 0.1667, 0.6667, 0.4559], ["Ga", 0.3333, 1.0, 0.4559], ["Ga", 0.1667, 0.1667, 0.4559], ["Ga", 0.3333, 0.5, 0.4559], ["Ga", 0.5, 0.8333, 0.4559], ["Ga", 0.5, 0.3333, 0.4559], ["Ga", 0.6667, 0.6667, 0.4559], ["Ga", 0.8333, 1.0, 0.4559], ["Ga", 0.6667, 0.1667, 0.4559], ["Ga", 0.8333, 0.5, 0.4559], ["Ga", 0.0, 0.8333, 0.4559], ["Ga", 1.0, 0.3333, 0.4559], ["N", 0.0, 0.5, 0.4415], ["N", 0.1667, 0.8333, 0.4415], ["N", 0.0, 0.0, 0.4415], ["N", 0.1667, 0.3333, 0.4415], ["N", 0.3333, 0.6667, 0.4415], ["N", 0.3333, 0.1667, 0.4415], ["N", 0.5, 0.5, 0.4415], ["N", 0.6667, 0.8333, 0.4415], ["N", 0.5, 0.0, 0.4415], ["N", 0.6667, 0.3333, 0.4415], ["N", 0.8333, 0.6667, 0.4415], ["N", 0.8333, 0.1667, 0.4415], ["Ga", 0.0, 0.5, 0.3975], ["Ga", 0.1667, 0.8333, 0.3975], ["Ga", 0.0, 0.0, 0.3975], ["Ga", 0.1667, 0.3333, 0.3975], ["Ga", 0.3333, 0.6667, 0.3975], ["Ga", 0.3333, 0.1667, 0.3975], ["Ga", 0.5, 0.5, 0.3975], ["Ga", 0.6667, 0.8333, 0.3975], ["Ga", 0.5, 0.0, 0.3975], ["Ga", 0.6667, 0.3333, 0.3975], ["Ga", 0.8333, 0.6667, 0.3975], ["Ga", 0.8333, 0.1667, 0.3975], ["N", 0.1667, 0.6667, 0.3831], ["N", 0.3333, 1.0, 0.3831], ["N", 0.1667, 0.1667, 0.3831], ["N", 0.3333, 0.5, 0.3831], ["N", 0.5, 0.8333, 0.3831], ["N", 0.5, 0.3333, 0.3831], ["N", 0.6667, 0.6667, 0.3831], ["N", 0.8333, 1.0, 0.3831], ["N", 0.6667, 0.1667, 0.3831], ["N", 0.8333, 0.5, 0.3831], ["N", 0.0, 0.8333, 0.3831], ["N", 1.0, 0.3333, 0.3831], ["H", 0.3333, 1.0, 0.3601], ["H", 0.1667, 0.1667, 0.3601], ["H", 0.3333, 0.5, 0.3601], ["H", 0.5, 0.8333, 0.3601], ["H", 0.6667, 0.6667, 0.3601], ["H", 0.6667, 0.1667, 0.3601], ["H", 0.8333, 0.5, 0.3601], ["H", 0.0, 0.8333, 0.3601], ["H", 1.0, 0.3333, 0.3601], ["Ga", 0.0037, 0.4978, 0.0004], ["Ga", 0.168, 0.8303, 0.0059], ["Ga", 0.004, 0.998, 0.0013], ["Ga", 0.1678, 0.3333, 0.9995], ["Ga", 0.3375, 0.67, 0.9991], ["Ga", 0.3354, 0.1624, 0.0016], ["Ga", 0.4988, 0.4978, 0.0017], ["Ga", 0.6683, 0.8322, 1.0], ["Ga", 0.5051, 0.9991, 0.9984], ["Ga", 0.6696, 0.3323, 0.0017], ["Ga", 0.8343, 0.6669, 0.0006], ["Ga", 0.8395, 0.1675, 0.9994], ["N", 0.1685, 0.6622, 0.0159], ["N", 0.34, 0.9988, 0.0151], ["N", 0.1688, 0.1665, 0.0145], ["N", 0.3327, 0.5007, 0.0141], ["N", 0.5044, 0.8349, 0.0145], ["N", 0.5016, 0.3301, 0.0151], ["N", 0.666, 0.6661, 0.0148], ["N", 0.8369, 1.0, 0.0135], ["N", 0.6719, 0.166, 0.0138], ["N", 0.8373, 0.4998, 0.0143], ["N", 0.9988, 0.832, 0.016], ["N", 0.0018, 0.3311, 0.0145], ["Ga", 0.1671, 0.6648, 0.0592], ["Ga", 0.3357, 0.0008, 0.059], ["Ga", 0.1669, 0.1671, 0.0585], ["Ga", 0.333, 0.5004, 0.0582], ["Ga", 0.5004, 0.8336, 0.0582], ["Ga", 0.5003, 0.333, 0.0589], ["Ga", 0.6665, 0.667, 0.0586], ["Ga", 0.8335, 0.0001, 0.0582], ["Ga", 0.6673, 0.1661, 0.0582], ["Ga", 0.8343, 0.5003, 0.0585], ["Ga", 0.9988, 0.833, 0.0595], ["Ga", 0.0002, 0.333, 0.0584], ["N", 0.0, 0.5, 0.0728], ["N", 0.1667, 0.8333, 0.0728], ["N", 0.0, 0.0, 0.0728], ["N", 0.1667, 0.3333, 0.0728], ["N", 0.3333, 0.6667, 0.0728], ["N", 0.3333, 0.1667, 0.0728], ["N", 0.5, 0.5, 0.0728], ["N", 0.6667, 0.8333, 0.0728], ["N", 0.5, 0.0, 0.0728], ["N", 0.6667, 0.3333, 0.0728], ["N", 0.8333, 0.6667, 0.0728], ["N", 0.8333, 0.1667, 0.0728], ["Ga", 0.0, 0.5, 0.1168], ["Ga", 0.1667, 0.8333, 0.1168], ["Ga", 0.0, 0.0, 0.1168], ["Ga", 0.1667, 0.3333, 0.1168], ["Ga", 0.3333, 0.6667, 0.1168], ["Ga", 0.3333, 0.1667, 0.1168], ["Ga", 0.5, 0.5, 0.1168], ["Ga", 0.6667, 0.8333, 0.1168], ["Ga", 0.5, 0.0, 0.1168], ["Ga", 0.6667, 0.3333, 0.1168], ["Ga", 0.8333, 0.6667, 0.1168], ["Ga", 0.8333, 0.1667, 0.1168], ["N", 0.1667, 0.6667, 0.1312], ["N", 0.3333, 1.0, 0.1312], ["N", 0.1667, 0.1667, 0.1312], ["N", 0.3333, 0.5, 0.1312], ["N", 0.5, 0.8333, 0.1312], ["N", 0.5, 0.3333, 0.1312], ["N", 0.6667, 0.6667, 0.1312], ["N", 0.8333, 1.0, 0.1312], ["N", 0.6667, 0.1667, 0.1312], ["N", 0.8333, 0.5, 0.1312], ["N", 0.0, 0.8333, 0.1312], ["N", 1.0, 0.3333, 0.1312], ["Ga", 0.1667, 0.6667, 0.1753], ["Ga", 0.3333, 1.0, 0.1753], ["Ga", 0.1667, 0.1667, 0.1753], ["Ga", 0.3333, 0.5, 0.1753], ["Ga", 0.5, 0.8333, 0.1753], ["Ga", 0.5, 0.3333, 0.1753], ["Ga", 0.6667, 0.6667, 0.1753], ["Ga", 0.8333, 1.0, 0.1753], ["Ga", 0.6667, 0.1667, 0.1753], ["Ga", 0.8333, 0.5, 0.1753], ["Ga", 0.0, 0.8333, 0.1753], ["Ga", 1.0, 0.3333, 0.1753], ["N", 0.0, 0.5, 0.1897], ["N", 0.1667, 0.8333, 0.1897], ["N", 0.0, 0.0, 0.1897], ["N", 0.1667, 0.3333, 0.1897], ["N", 0.3333, 0.6667, 0.1897], ["N", 0.3333, 0.1667, 0.1897], ["N", 0.5, 0.5, 0.1897], ["N", 0.6667, 0.8333, 0.1897], ["N", 0.5, 0.0, 0.1897], ["N", 0.6667, 0.3333, 0.1897], ["N", 0.8333, 0.6667, 0.1897], ["N", 0.8333, 0.1667, 0.1897], ["Ga", 0.0, 0.5, 0.2337], ["Ga", 0.1667, 0.8333, 0.2337], ["Ga", 0.0, 0.0, 0.2337], ["Ga", 0.1667, 0.3333, 0.2337], ["Ga", 0.3333, 0.6667, 0.2337], ["Ga", 0.3333, 0.1667, 0.2337], ["Ga", 0.5, 0.5, 0.2337], ["Ga", 0.6667, 0.8333, 0.2337], ["Ga", 0.5, 0.0, 0.2337], ["Ga", 0.6667, 0.3333, 0.2337], ["Ga", 0.8333, 0.6667, 0.2337], ["Ga", 0.8333, 0.1667, 0.2337], ["N", 0.1667, 0.6667, 0.2481], ["N", 0.3333, 1.0, 0.2481], ["N", 0.1667, 0.1667, 0.2481], ["N", 0.3333, 0.5, 0.2481], ["N", 0.5, 0.8333, 0.2481], ["N", 0.5, 0.3333, 0.2481], ["N", 0.6667, 0.6667, 0.2481], ["N", 0.8333, 1.0, 0.2481], ["N", 0.6667, 0.1667, 0.2481], ["N", 0.8333, 0.5, 0.2481], ["N", 0.0, 0.8333, 0.2481], ["N", 1.0, 0.3333, 0.2481], ["H", 0.3333, 1.0, 0.271], ["H", 0.1667, 0.1667, 0.271], ["H", 0.3333, 0.5, 0.271], ["H", 0.5, 0.8333, 0.271], ["H", 0.6667, 0.6667, 0.271], ["H", 0.6667, 0.1667, 0.271], ["H", 0.8333, 0.5, 0.271], ["H", 0.0, 0.8333, 0.271], ["H", 1.0, 0.3333, 0.271], ["O", 0.3239, 0.6185, 0.7295], ["O", 0.9732, 0.1549, 0.901], ["O", 0.5417, 0.1694, 0.8407], ["Sc", 0.27, 0.771, 0.7591], ["Hf", 0.5623, 0.3207, 0.8718], ["Sc", 0.468, 0.7431, 0.8223], ["O", 0.2232, 0.3592, 0.9005], ["O", 0.2764, 0.2773, 0.7247], ["Hf", 0.4787, 0.3547, 0.7019], ["O", 0.3241, 0.2028, 0.7969], ["O", 0.6326, 0.1779, 0.7823], ["O", 0.4878, 0.5602, 0.8487], ["Hf", 0.8033, 0.9966, 0.6994], ["Hf", 0.8979, 0.5024, 0.874], ["N", 0.7367, 0.4362, 0.845], ["O", 0.2769, 0.6415, 0.8469], ["O", 0.9979, 0.471, 0.6748], ["Sc", 0.3259, 0.5434, 0.8791], ["O", 0.2793, 0.9553, 0.7769], ["O", 0.4972, 0.6639, 0.9058], ["O", 0.8181, 0.8674, 0.8988], ["O", 0.1475, 0.5478, 0.9034], ["O", 0.1816, 0.8567, 0.6728], ["N", 0.8729, 0.817, 0.7254], ["Hf", 0.1694, 0.1905, 0.8689], ["O", 0.7847, 0.4043, 0.7324], ["O", 0.6895, 0.0155, 0.9088], ["Hf", 0.1624, 0.9711, 0.9367], ["Hf", 0.1444, 0.1512, 0.6914], ["Hf", 0.624, 0.3372, 0.7605], ["O", 0.6666, 0.829, 0.6711], ["O", 0.975, 0.992, 0.6706], ["O", 0.9895, 0.1231, 0.7185], ["Sc", 0.3238, 0.3074, 0.9349], ["N", 0.3472, 0.7104, 0.9576], ["O", 0.3099, 0.1367, 0.9601], ["Hf", 0.2408, 0.8047, 0.8658], ["Sc", 0.0071, 0.8543, 0.8373], ["Hf", 0.1675, 0.4879, 0.6982], ["N", 0.4618, 0.196, 0.7337], ["O", 0.5414, 0.0182, 0.957], ["O", 0.8652, 0.349, 0.9091], ["Hf", 0.5025, 0.6424, 0.7558], ["Sc", 0.7827, 0.2921, 0.819], ["Hf", 0.0211, 0.7863, 0.7035], ["N", 0.2178, 0.9656, 0.8485], ["O", 0.8016, 0.7219, 0.8462], ["O", 0.6281, 0.8523, 0.8538], ["O", 0.7483, 0.5379, 0.8981], ["O", 0.4869, 0.4662, 0.9609], ["N", 0.5277, 0.5178, 0.6735], ["O", 0.1498, 0.8202, 0.9651], ["O", 0.8212, 0.1492, 0.6709], ["Sc", 0.3716, 0.0235, 0.6981], ["Sc", 0.8099, 0.3047, 0.6977], ["O", 0.4072, 0.8604, 0.8953], ["O", 0.1997, 0.3523, 0.8394], ["Hf", 0.8503, 0.9918, 0.9326], ["O", 0.0816, 0.6845, 0.7314], ["O", 0.4682, 0.8079, 0.7795], ["O", 0.0318, 0.6907, 0.8571], ["O", 0.7609, 0.1334, 0.847], ["Sc", 0.6591, 0.7002, 0.8757], ["Sc", 0.5698, 0.0238, 0.8656], ["O", 0.644, 0.314, 0.6767], ["Hf", 0.3861, 0.3964, 0.8169], ["Sc", 0.1252, 0.4726, 0.8166], ["Sc", 0.9517, 0.1896, 0.7583], ["Hf", 0.6839, 0.6729, 0.7], ["O", 0.2124, 0.1193, 0.9065], ["O", 0.1588, 0.8209, 0.9089], ["O", 0.3073, 0.6484, 0.671], ["O", 0.3337, 0.1757, 0.6726], ["Sc", 0.6093, 0.9999, 0.7578], ["Sc", 0.9723, 0.4986, 0.7588], ["O", 0.3732, 0.2709, 0.8545], ["O", 0.5754, 0.1772, 0.8973], ["O", 0.8071, 0.6516, 0.9603], ["O", 0.68, 0.8561, 0.9578], ["Hf", 0.7524, 0.5914, 0.8104], ["O", 0.0204, 0.3808, 0.7296], ["O", 0.8508, 0.6734, 0.6747], ["O", 0.7522, 0.1217, 0.7259], ["O", 0.9361, 0.7775, 0.7957], ["O", 0.415, 0.9008, 0.8339], ["O", 0.4159, 0.9075, 0.7277], ["O", 0.0532, 0.0661, 0.7702], ["O", 0.1715, 0.9941, 0.7172], ["Hf", 0.5094, 0.8274, 0.9298], ["O", 0.0034, 0.0374, 0.8471], ["O", 0.142, 0.6159, 0.7863], ["O", 0.1627, 0.3245, 0.9577], ["O", 0.6735, 0.332, 0.9587], ["O", 0.3626, 0.5376, 0.7934], ["Hf", 0.8616, 0.8738, 0.7678], ["O", 0.9624, 0.3301, 0.7891], ["Sc", 0.4621, 0.7959, 0.6973], ["Hf", 0.6916, 0.1851, 0.9318], ["Hf", 0.1708, 0.6782, 0.9388], ["O", 0.8597, 0.1761, 0.9557], ["O", 0.491, 0.3723, 0.9093], ["Hf", 0.6616, 0.4914, 0.9387], ["O", 0.4867, 0.9693, 0.6722], ["O", 0.6708, 0.709, 0.7869], ["O", 0.9688, 0.414, 0.8454], ["O", 0.1693, 0.3341, 0.6727], ["O", 0.033, 0.4965, 0.9587], ["O", 0.5643, 0.4298, 0.7959], ["O", 0.7884, 0.0099, 0.7747], ["Hf", 0.3644, 0.0524, 0.8174], ["Hf", 0.0445, 0.3482, 0.9242], ["N", 0.5753, 0.5169, 0.7337], ["Sc", 0.8286, 0.0176, 0.865], ["Hf", 0.2536, 0.1146, 0.7557], ["O", 0.0022, 0.9817, 0.9576], ["O", 0.8174, 0.4744, 0.7878], ["N", 0.6213, 0.8095, 0.7268]]}, "structure_after_r2scan": {"lattice_angstrom": [[9.567, 5.524, 0.0], [-9.567, 5.524, 0.0], [0.0, 0.0, 44.455]], "sites_fractional": [["Ga", 0.9982, 0.4983, 0.6322], ["Ga", 0.1689, 0.8364, 0.6318], ["Ga", 0.9923, 0.9938, 0.6288], ["Ga", 0.1666, 0.3359, 0.6291], ["Ga", 0.329, 0.6644, 0.6294], ["Ga", 0.3351, 0.1697, 0.6298], ["Ga", 0.503, 0.5032, 0.6323], ["Ga", 0.6652, 0.8308, 0.6292], ["Ga", 0.5003, 0.998, 0.6311], ["Ga", 0.6606, 0.3298, 0.634], ["Ga", 0.8335, 0.6652, 0.6324], ["Ga", 0.8308, 0.1643, 0.6294], ["N", 0.1621, 0.6666, 0.6169], ["N", 0.3345, 0.0022, 0.6167], ["N", 0.1639, 0.1652, 0.6171], ["N", 0.3342, 0.4999, 0.6161], ["N", 0.4976, 0.8305, 0.6162], ["N", 0.5003, 0.3348, 0.6166], ["N", 0.6707, 0.6676, 0.6161], ["N", 0.8298, 0.9984, 0.6151], ["N", 0.6641, 0.1664, 0.6167], ["N", 0.8304, 0.4967, 0.6185], ["N", 0.9996, 0.8307, 0.6167], ["N", 0.9988, 0.3331, 0.6163], ["Ga", 0.1654, 0.6666, 0.573], ["Ga", 0.3336, 0.0001, 0.5729], ["Ga", 0.1666, 0.1666, 0.5726], ["Ga", 0.3345, 0.5003, 0.5726], ["Ga", 0.4998, 0.8333, 0.5725], ["Ga", 0.501, 0.3341, 0.5731], ["Ga", 0.6676, 0.6665, 0.5728], ["Ga", 0.8326, 0.9998, 0.5719], ["Ga", 0.6658, 0.1672, 0.5731], ["Ga", 0.8325, 0.4993, 0.5739], ["Ga", 0.9997, 0.832, 0.5729], ["Ga", 0.9997, 0.3338, 0.5726], ["N", 0.0, 0.5, 0.5583], ["N", 0.1667, 0.8333, 0.5583], ["N", 0.0, 0.0, 0.5583], ["N", 0.1667, 0.3333, 0.5583], ["N", 0.3333, 0.6667, 0.5583], ["N", 0.3333, 0.1667, 0.5583], ["N", 0.5, 0.5, 0.5583], ["N", 0.6667, 0.8333, 0.5583], ["N", 0.5, 0.0, 0.5583], ["N", 0.6667, 0.3333, 0.5583], ["N", 0.8333, 0.6667, 0.5583], ["N", 0.8333, 0.1667, 0.5583], ["Ga", 0.0, 0.5, 0.5143], ["Ga", 0.1667, 0.8333, 0.5143], ["Ga", 0.0, 0.0, 0.5143], ["Ga", 0.1667, 0.3333, 0.5143], ["Ga", 0.3333, 0.6667, 0.5143], ["Ga", 0.3333, 0.1667, 0.5143], ["Ga", 0.5, 0.5, 0.5143], ["Ga", 0.6667, 0.8333, 0.5143], ["Ga", 0.5, 0.0, 0.5143], ["Ga", 0.6667, 0.3333, 0.5143], ["Ga", 0.8333, 0.6667, 0.5143], ["Ga", 0.8333, 0.1667, 0.5143], ["N", 0.1667, 0.6667, 0.4999], ["N", 0.3333, 1.0, 0.4999], ["N", 0.1667, 0.1667, 0.4999], ["N", 0.3333, 0.5, 0.4999], ["N", 0.5, 0.8333, 0.4999], ["N", 0.5, 0.3333, 0.4999], ["N", 0.6667, 0.6667, 0.4999], ["N", 0.8333, 1.0, 0.4999], ["N", 0.6667, 0.1667, 0.4999], ["N", 0.8333, 0.5, 0.4999], ["N", 0.0, 0.8333, 0.4999], ["N", 1.0, 0.3333, 0.4999], ["Ga", 0.1667, 0.6667, 0.4559], ["Ga", 0.3333, 1.0, 0.4559], ["Ga", 0.1667, 0.1667, 0.4559], ["Ga", 0.3333, 0.5, 0.4559], ["Ga", 0.5, 0.8333, 0.4559], ["Ga", 0.5, 0.3333, 0.4559], ["Ga", 0.6667, 0.6667, 0.4559], ["Ga", 0.8333, 1.0, 0.4559], ["Ga", 0.6667, 0.1667, 0.4559], ["Ga", 0.8333, 0.5, 0.4559], ["Ga", 0.0, 0.8333, 0.4559], ["Ga", 1.0, 0.3333, 0.4559], ["N", 0.0, 0.5, 0.4415], ["N", 0.1667, 0.8333, 0.4415], ["N", 0.0, 0.0, 0.4415], ["N", 0.1667, 0.3333, 0.4415], ["N", 0.3333, 0.6667, 0.4415], ["N", 0.3333, 0.1667, 0.4415], ["N", 0.5, 0.5, 0.4415], ["N", 0.6667, 0.8333, 0.4415], ["N", 0.5, 0.0, 0.4415], ["N", 0.6667, 0.3333, 0.4415], ["N", 0.8333, 0.6667, 0.4415], ["N", 0.8333, 0.1667, 0.4415], ["Ga", 0.0, 0.5, 0.3975], ["Ga", 0.1667, 0.8333, 0.3975], ["Ga", 0.0, 0.0, 0.3975], ["Ga", 0.1667, 0.3333, 0.3975], ["Ga", 0.3333, 0.6667, 0.3975], ["Ga", 0.3333, 0.1667, 0.3975], ["Ga", 0.5, 0.5, 0.3975], ["Ga", 0.6667, 0.8333, 0.3975], ["Ga", 0.5, 0.0, 0.3975], ["Ga", 0.6667, 0.3333, 0.3975], ["Ga", 0.8333, 0.6667, 0.3975], ["Ga", 0.8333, 0.1667, 0.3975], ["N", 0.1667, 0.6667, 0.3831], ["N", 0.3333, 1.0, 0.3831], ["N", 0.1667, 0.1667, 0.3831], ["N", 0.3333, 0.5, 0.3831], ["N", 0.5, 0.8333, 0.3831], ["N", 0.5, 0.3333, 0.3831], ["N", 0.6667, 0.6667, 0.3831], ["N", 0.8333, 1.0, 0.3831], ["N", 0.6667, 0.1667, 0.3831], ["N", 0.8333, 0.5, 0.3831], ["N", 0.0, 0.8333, 0.3831], ["N", 1.0, 0.3333, 0.3831], ["H", 0.3333, 1.0, 0.3601], ["H", 0.1667, 0.1667, 0.3601], ["H", 0.3333, 0.5, 0.3601], ["H", 0.5, 0.8333, 0.3601], ["H", 0.6667, 0.6667, 0.3601], ["H", 0.6667, 0.1667, 0.3601], ["H", 0.8333, 0.5, 0.3601], ["H", 0.0, 0.8333, 0.3601], ["H", 1.0, 0.3333, 0.3601], ["Ga", 0.0025, 0.4995, 0.0002], ["Ga", 0.1672, 0.8325, 0.0055], ["Ga", 0.0028, 0.9998, 0.0009], ["Ga", 0.1677, 0.3351, 0.9993], ["Ga", 0.3355, 0.6725, 0.9982], ["Ga", 0.3352, 0.1651, 0.0011], ["Ga", 0.4973, 0.4992, 0.0017], ["Ga", 0.6662, 0.8335, 0.9995], ["Ga", 0.5045, 0.0016, 0.9981], ["Ga", 0.6686, 0.3342, 0.0016], ["Ga", 0.8334, 0.669, 0.0], ["Ga", 0.8386, 0.1694, 0.9993], ["N", 0.1672, 0.6644, 0.0157], ["N", 0.3393, 0.0011, 0.0149], ["N", 0.168, 0.1678, 0.0144], ["N", 0.3319, 0.5032, 0.014], ["N", 0.503, 0.8365, 0.0143], ["N", 0.501, 0.3318, 0.0153], ["N", 0.6652, 0.6679, 0.0146], ["N", 0.8357, 0.0012, 0.0134], ["N", 0.6714, 0.1681, 0.0139], ["N", 0.8364, 0.5019, 0.0142], ["N", 0.9978, 0.8339, 0.0159], ["N", 0.0015, 0.3332, 0.0145], ["Ga", 0.1671, 0.6652, 0.0589], ["Ga", 0.3357, 0.0011, 0.0587], ["Ga", 0.1668, 0.1672, 0.0583], ["Ga", 0.3327, 0.5009, 0.058], ["Ga", 0.5001, 0.8337, 0.0579], ["Ga", 0.5001, 0.3331, 0.0588], ["Ga", 0.6665, 0.6673, 0.0583], ["Ga", 0.8333, 0.0001, 0.058], ["Ga", 0.6672, 0.1663, 0.058], ["Ga", 0.8343, 0.5007, 0.0583], ["Ga", 0.9986, 0.8332, 0.0593], ["Ga", 0.0002, 0.3332, 0.0583], ["N", 0.0, 0.5, 0.0728], ["N", 0.1667, 0.8333, 0.0728], ["N", 0.0, 0.0, 0.0728], ["N", 0.1667, 0.3333, 0.0728], ["N", 0.3333, 0.6667, 0.0728], ["N", 0.3333, 0.1667, 0.0728], ["N", 0.5, 0.5, 0.0728], ["N", 0.6667, 0.8333, 0.0728], ["N", 0.5, 0.0, 0.0728], ["N", 0.6667, 0.3333, 0.0728], ["N", 0.8333, 0.6667, 0.0728], ["N", 0.8333, 0.1667, 0.0728], ["Ga", 0.0, 0.5, 0.1168], ["Ga", 0.1667, 0.8333, 0.1168], ["Ga", 0.0, 0.0, 0.1168], ["Ga", 0.1667, 0.3333, 0.1168], ["Ga", 0.3333, 0.6667, 0.1168], ["Ga", 0.3333, 0.1667, 0.1168], ["Ga", 0.5, 0.5, 0.1168], ["Ga", 0.6667, 0.8333, 0.1168], ["Ga", 0.5, 0.0, 0.1168], ["Ga", 0.6667, 0.3333, 0.1168], ["Ga", 0.8333, 0.6667, 0.1168], ["Ga", 0.8333, 0.1667, 0.1168], ["N", 0.1667, 0.6667, 0.1312], ["N", 0.3333, 1.0, 0.1312], ["N", 0.1667, 0.1667, 0.1312], ["N", 0.3333, 0.5, 0.1312], ["N", 0.5, 0.8333, 0.1312], ["N", 0.5, 0.3333, 0.1312], ["N", 0.6667, 0.6667, 0.1312], ["N", 0.8333, 1.0, 0.1312], ["N", 0.6667, 0.1667, 0.1312], ["N", 0.8333, 0.5, 0.1312], ["N", 0.0, 0.8333, 0.1312], ["N", 1.0, 0.3333, 0.1312], ["Ga", 0.1667, 0.6667, 0.1753], ["Ga", 0.3333, 1.0, 0.1753], ["Ga", 0.1667, 0.1667, 0.1753], ["Ga", 0.3333, 0.5, 0.1753], ["Ga", 0.5, 0.8333, 0.1753], ["Ga", 0.5, 0.3333, 0.1753], ["Ga", 0.6667, 0.6667, 0.1753], ["Ga", 0.8333, 1.0, 0.1753], ["Ga", 0.6667, 0.1667, 0.1753], ["Ga", 0.8333, 0.5, 0.1753], ["Ga", 0.0, 0.8333, 0.1753], ["Ga", 1.0, 0.3333, 0.1753], ["N", 0.0, 0.5, 0.1897], ["N", 0.1667, 0.8333, 0.1897], ["N", 0.0, 0.0, 0.1897], ["N", 0.1667, 0.3333, 0.1897], ["N", 0.3333, 0.6667, 0.1897], ["N", 0.3333, 0.1667, 0.1897], ["N", 0.5, 0.5, 0.1897], ["N", 0.6667, 0.8333, 0.1897], ["N", 0.5, 0.0, 0.1897], ["N", 0.6667, 0.3333, 0.1897], ["N", 0.8333, 0.6667, 0.1897], ["N", 0.8333, 0.1667, 0.1897], ["Ga", 0.0, 0.5, 0.2337], ["Ga", 0.1667, 0.8333, 0.2337], ["Ga", 0.0, 0.0, 0.2337], ["Ga", 0.1667, 0.3333, 0.2337], ["Ga", 0.3333, 0.6667, 0.2337], ["Ga", 0.3333, 0.1667, 0.2337], ["Ga", 0.5, 0.5, 0.2337], ["Ga", 0.6667, 0.8333, 0.2337], ["Ga", 0.5, 0.0, 0.2337], ["Ga", 0.6667, 0.3333, 0.2337], ["Ga", 0.8333, 0.6667, 0.2337], ["Ga", 0.8333, 0.1667, 0.2337], ["N", 0.1667, 0.6667, 0.2481], ["N", 0.3333, 1.0, 0.2481], ["N", 0.1667, 0.1667, 0.2481], ["N", 0.3333, 0.5, 0.2481], ["N", 0.5, 0.8333, 0.2481], ["N", 0.5, 0.3333, 0.2481], ["N", 0.6667, 0.6667, 0.2481], ["N", 0.8333, 1.0, 0.2481], ["N", 0.6667, 0.1667, 0.2481], ["N", 0.8333, 0.5, 0.2481], ["N", 0.0, 0.8333, 0.2481], ["N", 1.0, 0.3333, 0.2481], ["H", 0.3333, 1.0, 0.271], ["H", 0.1667, 0.1667, 0.271], ["H", 0.3333, 0.5, 0.271], ["H", 0.5, 0.8333, 0.271], ["H", 0.6667, 0.6667, 0.271], ["H", 0.6667, 0.1667, 0.271], ["H", 0.8333, 0.5, 0.271], ["H", 0.0, 0.8333, 0.271], ["H", 1.0, 0.3333, 0.271], ["O", 0.3203, 0.6241, 0.7287], ["O", 0.9703, 0.1556, 0.9025], ["O", 0.5442, 0.1824, 0.8409], ["Sc", 0.2633, 0.7864, 0.76], ["Hf", 0.5727, 0.3363, 0.8723], ["Sc", 0.4592, 0.7563, 0.8222], ["O", 0.2188, 0.362, 0.8999], ["O", 0.2677, 0.2859, 0.7249], ["Hf", 0.463, 0.3617, 0.7037], ["O", 0.3162, 0.2158, 0.7967], ["O", 0.6317, 0.1886, 0.7818], ["O", 0.4819, 0.5786, 0.8469], ["Hf", 0.7965, 0.9997, 0.7], ["Hf", 0.9087, 0.5073, 0.8735], ["N", 0.7445, 0.4467, 0.8443], ["O", 0.2718, 0.6536, 0.8466], ["O", 0.9983, 0.4737, 0.674], ["Sc", 0.3156, 0.5455, 0.8778], ["O", 0.2782, 0.9701, 0.7783], ["O", 0.4868, 0.6748, 0.9041], ["O", 0.8114, 0.8743, 0.8983], ["O", 0.1393, 0.5515, 0.9026], ["O", 0.1775, 0.8637, 0.6728], ["N", 0.8682, 0.8316, 0.7249], ["Hf", 0.1763, 0.1914, 0.8673], ["O", 0.7812, 0.4097, 0.7317], ["O", 0.6863, 0.0221, 0.9086], ["Hf", 0.1624, 0.9791, 0.9367], ["Hf", 0.1369, 0.1522, 0.6915], ["Hf", 0.6227, 0.3475, 0.7601], ["O", 0.6638, 0.8327, 0.671], ["O", 0.9747, 0.9918, 0.6704], ["O", 0.9842, 0.1326, 0.7175], ["Sc", 0.3243, 0.3162, 0.9338], ["N", 0.3393, 0.7132, 0.9569], ["O", 0.3117, 0.1442, 0.9598], ["Hf", 0.2378, 0.8194, 0.8658], ["Sc", 0.9969, 0.8614, 0.839], ["Hf", 0.1659, 0.4896, 0.6978], ["N", 0.4579, 0.2056, 0.7335], ["O", 0.5404, 0.0236, 0.957], ["O", 0.8669, 0.3417, 0.9083], ["Hf", 0.4967, 0.6516, 0.7558], ["Sc", 0.7831, 0.3019, 0.8182], ["Hf", 0.0166, 0.7978, 0.7035], ["N", 0.2121, 0.9848, 0.8499], ["O", 0.7926, 0.7225, 0.8477], ["O", 0.6243, 0.8711, 0.8528], ["O", 0.7538, 0.5074, 0.9004], ["O", 0.4844, 0.4669, 0.9613], ["N", 0.5262, 0.5215, 0.6733], ["O", 0.148, 0.8268, 0.9649], ["O", 0.8197, 0.1509, 0.6704], ["Sc", 0.3706, 0.033, 0.6979], ["Sc", 0.808, 0.308, 0.6972], ["O", 0.4031, 0.8737, 0.8956], ["O", 0.2015, 0.361, 0.8402], ["Hf", 0.8453, 0.9937, 0.9329], ["O", 0.0769, 0.6974, 0.7319], ["O", 0.4614, 0.8174, 0.7794], ["O", 0.0312, 0.7, 0.8567], ["O", 0.76, 0.1483, 0.8476], ["Sc", 0.6468, 0.7216, 0.8737], ["Sc", 0.5666, 0.0353, 0.8654], ["O", 0.6464, 0.3114, 0.6754], ["Hf", 0.3859, 0.4105, 0.8167], ["Sc", 0.1278, 0.4813, 0.8147], ["Sc", 0.9482, 0.198, 0.7577], ["Hf", 0.6786, 0.6773, 0.6999], ["O", 0.2152, 0.1281, 0.9066], ["O", 0.1515, 0.8268, 0.9088], ["O", 0.3041, 0.6496, 0.6704], ["O", 0.3298, 0.1821, 0.6726], ["Sc", 0.6032, 0.0095, 0.7576], ["Sc", 0.9694, 0.508, 0.7577], ["O", 0.3818, 0.2836, 0.8533], ["O", 0.5725, 0.1866, 0.898], ["O", 0.807, 0.6576, 0.9597], ["O", 0.6726, 0.8568, 0.9575], ["Hf", 0.7507, 0.599, 0.8107], ["O", 0.0167, 0.3877, 0.7289], ["O", 0.8486, 0.6798, 0.6748], ["O", 0.7449, 0.1267, 0.7252], ["O", 0.931, 0.7891, 0.7969], ["O", 0.407, 0.9151, 0.8339], ["O", 0.4086, 0.9152, 0.7278], ["O", 0.0477, 0.0751, 0.7694], ["O", 0.1693, 0.0033, 0.7174], ["Hf", 0.503, 0.8353, 0.9295], ["O", 0.9985, 0.0474, 0.8472], ["O", 0.1386, 0.6253, 0.7858], ["O", 0.1643, 0.3289, 0.9578], ["O", 0.6719, 0.3364, 0.9589], ["O", 0.3494, 0.5416, 0.7926], ["Hf", 0.8556, 0.8823, 0.7682], ["O", 0.9601, 0.3413, 0.7879], ["Sc", 0.4525, 0.7997, 0.6978], ["Hf", 0.6926, 0.1923, 0.9314], ["Hf", 0.1622, 0.681, 0.9383], ["O", 0.8574, 0.1782, 0.9562], ["O", 0.4944, 0.4009, 0.9074], ["Hf", 0.6606, 0.4949, 0.9389], ["O", 0.4806, 0.9719, 0.6719], ["O", 0.6651, 0.7178, 0.787], ["O", 0.9725, 0.4192, 0.8441], ["O", 0.1684, 0.3367, 0.672], ["O", 0.0279, 0.5004, 0.9586], ["O", 0.5624, 0.4391, 0.7962], ["O", 0.7836, 0.0187, 0.7739], ["Hf", 0.3618, 0.0733, 0.8188], ["Hf", 0.0443, 0.3495, 0.9242], ["N", 0.5697, 0.5255, 0.734], ["Sc", 0.8312, 0.0384, 0.8663], ["Hf", 0.249, 0.1228, 0.7561], ["O", 0.0002, 0.9865, 0.9574], ["O", 0.8159, 0.488, 0.7864], ["N", 0.613, 0.816, 0.7265]]}, "definitions": "The barrier for holes is the channel's valence edge less the insulator's, and that for electrons is the insulator's conduction edge less the channel's. By our own rule, the glass's valence edge passes over one filled level for every 20 anions, which in oxides usually puts it 0.2 to 0.7 eV under the highest, and with nitrogen can put it further. Its conduction edge passes over up to as many empty levels that are spread over fewer than ten atoms.", "run_times": ["r²SCAN and HSE06 on the channel's crystal (4 atoms): 11 s on 16 vCPUs (Intel Xeon).", "melt, quench and vibrations of the glass with PET-MAD, 6 runs (103 atoms): 2,194 to 2,253 s each on 4 vCPUs (AMD EPYC).", "r²SCAN relaxation of the glass in the DFT code, 6 runs (103 atoms): 205 to 877 s each on 16 vCPUs (AMD EPYC, Intel Xeon).", "levels of the glass in the DFT code, once with HSE06 and twice with dielectric-dependent PBE0, 6 runs (103 atoms): 494 to 737 s each on 16 vCPUs (AMD EPYC, Intel Xeon).", "melt and quench of the insulator on the channel with PET-MAD, 10 runs (285 atoms): 763 to 2,072 s each on 16 vCPUs (AMD EPYC, Intel Xeon).", "r²SCAN relaxation of the stack in the DFT code, 10 runs (375 atoms): 367 to 863 s each on 16 vCPUs (AMD EPYC, Intel Xeon)."]}